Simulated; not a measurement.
{"formula": "Sc5Ga2", "space_group": "Ibam", "property": "magnetic ordering temperature, exchange couplings and magnons", "method": {"name": "r²SCAN linear response, with a classical Monte Carlo", "program": "The DFT code and UppASD 6.0.2"}, "notes": ["The spins are turned slightly, with all the electrons free to relax, and the energy is mapped on E = −Σ J e·e over pairs of unit vectors, so a positive J favours parallel spins.", "The model leaves out anisotropy, which can hold a collinear order against a small gain.", "The Curie–Weiss temperature is much rougher than an ordering temperature, and can have the wrong sign where couplings compete.", "A coupling's neighbours are the number of such pairs that an atom of its first site has, on average.", "An element's sites are numbered as they come in the structure."], "caution": "Some of these results are doubtful; see the notes after them.", "structure": {"cell": {"a": 7.325, "b": 13.664, "c": 5.995}, "sites": [["Sc", "4a", 0, 0, 0.25], ["Sc", "8g", 0, 0.2305, 0.25], ["Sc", "8j", 0.1532, 0.416, 0], ["Ga", "8j", 0.227, 0.6246, 0]], "relaxed_in": "r²SCAN", "starting_structure": "a calculated one from the Alexandria database"}, "values": {"curie_temperature_K": null, "mean_field_temperature_K": 234, "curie_weiss_temperature_K": 227, "model_keeps_the_order": false, "magnon_bandwidth_meV": null, "mean_spins_with_what_they_induce_μB": {"Sc1": 0.6, "Sc2": 0.38, "Sc3": 0.57}, "chief_couplings": [{"pair": "Sc1–Sc1", "distance_Å": 3.0, "neighbours": 2, "J_meV": 21.3}, {"pair": "Sc2–Sc2", "distance_Å": 3.0, "neighbours": 2, "J_meV": 10.6}, {"pair": "Sc1–Sc2", "distance_Å": 3.15, "neighbours": 2, "J_meV": 5.1}, {"pair": "Sc2–Sc3", "distance_Å": 3.15, "neighbours": 2, "J_meV": 9.6}, {"pair": "Sc1–Sc3", "distance_Å": 3.16, "neighbours": 4, "J_meV": 10.9}, {"pair": "Sc3–Sc3", "distance_Å": 3.21, "neighbours": 1, "J_meV": 15.0}]}, "ground_state": {"method": "r²SCAN", "program": "dft", "energy_above_hull_meV_per_atom": 66, "magnetic_order": "ferromagnetic", "kind_of_order_is_decided_in_this_method": false}, "notes_on_the_results": {"notes": ["In this calculation it is a metal.", "All of one atom's couplings add up to: Sc1 +63.9, Sc2 +35.3, Sc3 +68.1 meV. The model fades them out between 12 and 24 Å, and each sum is of the faded ones, though the chief couplings are given whole. Couplings that aren't listed change these sums markedly.", "Cooled in UppASD, the model ends in a spiral with a period of about 51 Å, 0.03 meV per spin below this order. That gain is 0.1% of the cooled state's energy. In that state the Sc1–Sc3 pairs at 3.16 Å that are parallel in this order have a mean cosine of +0.94, and the Sc2–Sc3 pairs at 6.87 Å that are parallel in this order have a mean cosine of +0.78.", "In a classical Monte Carlo (UppASD) the cooled state orders at 119 K, against 234 K in mean field. Since that state isn't the collinear order that was calculated, only the mean-field figure, which is nearly the same for both, is given as a value. Moments this small change their size as they turn, which the model leaves out, so the temperatures may be wrong by a factor of two or more.", "The response is on a k-mesh of 384 points, with a smearing of 0.1 eV.", "A metal's distant couplings converge slowly. In our test on 142 metals of up to 16 atoms, by the force theorem, a k-mesh 1.5 times as fine, with the couplings faded out by 36 Å, changed the mean-field temperature by a median 1%. It changed those stiffnesses and magnon speeds that we would give as values by a median 3%, and one in ten by over 14%, and it reversed the order's stability against small turns in 9 of the metals.", "The remaining notes are on the crystal's structure and ground state.", "The magnetic order is undecided, since the lowest states are too close to rank with confidence. DFT often gives a metal weak moments that the real one lacks, so this one's may not be real."]}, "run_times": {"this_property": ["r²SCAN single point (14 atoms, 48 k-points, spin-polarised, light settings): 21 s on 4 vCPUs (Intel Xeon).", "r²SCAN single point with exchange couplings (14 atoms, 384 k-points, spin-polarised): 41 min on 16 vCPUs (Intel Xeon).", "UppASD, classical Heisenberg Monte Carlo temperature scan with the model's ground state and spin waves (10 spins and 9,706 couplings per cell, supercells of some thousands of spins): 39 min on 4 vCPUs (AMD EPYC).", "Together these used 14 vCPU-hours."]}}